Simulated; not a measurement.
{"formula": "Ba2La2NiW2O12", "space_group": "R-3m", "property": "electric field gradients and quadrupole couplings", "method": {"name": "r²SCAN+U (U = 2.4 eV on Ni and 3 eV on W)", "program": "our DFT code", "known_error": "In our tests on 74 crystals, none a known magnet or with a U, 83 quadrupole couplings lay typically 10% from the measured ones, but small ones can be far off, and in four salts with nearly degenerate d orbitals Fe's Mössbauer splittings were mostly 1.6 to 3 times too large."}, "notes": ["The gradients are for atoms at rest. Vzz is the tensor's principal value of largest size. A coupling is the size of eQVzz/h, for the isotope's tabulated quadrupole moment Q (Stone, IAEA, INDC(NDS)-0833, 2021). A site's number counts its element's sites in the structure's order.", "Spin–orbit coupling is left out, which can move the gradients at and beside W. In our tests it moved some heavy elements' by next to nothing, and Bi's in Bi₂Se₃ by over half.", "The gradient at Ni is less sure than the known error says. In our repeats of gradients over 0.3 × 10²¹ V/m² that passed our other checks, our DFT code's and VASP's sizes differed by over a quarter at 17 of 48 sites of Ni and 12 of 44 of Ir, against 4% of all others.", "We haven't compared a gradient at W with measurement, so the known error doesn't cover it.", "The gradients are those of the magnetic state, whose order, uneven filling of the orbitals or slight distortion can give a site a gradient or an asymmetry that the structure's symmetry forbids. Where it makes a site's atoms differ, the largest is given. An NQR line leaves out the hyperfine field of that order, which would split it.", "The remaining notes are on the crystal's structure and ground state.", "In our tests on oxides of divalent Mn or Ni, the gap in r²SCAN with a U was mostly too narrow, by up to 1.8 eV.", "r²SCAN+U can choose the wrong magnetic order, or give one to a crystal that really has none."], "caution": "The crystal's structure or ground state is in some doubt; see the notes after the results.", "values": {"sites": {"Ba": {"Vzz_1e21_V_per_m2": 2.23, "asymmetry": 0.0, "isotope": "137Ba", "quadrupole_coupling_size_MHz": 12.7, "highest_NQR_line_MHz": 6.35}, "La": {"Vzz_1e21_V_per_m2": -9.9, "asymmetry": 0.0, "Vzz_axis": "along c", "isotope": "139La", "quadrupole_coupling_size_MHz": 49.3, "highest_NQR_line_MHz": 10.6}, "Ni": {"Vzz_1e21_V_per_m2": 0.014, "asymmetry": 0.0, "isotope": "61Ni", "quadrupole_coupling_size_MHz": 0.054, "highest_NQR_line_MHz": 0.027}, "W": {"Vzz_1e21_V_per_m2": 13.8, "asymmetry": 0.0}, "O1": {"Vzz_1e21_V_per_m2": 3.18, "asymmetry": 0.36, "isotope": "17O", "quadrupole_coupling_size_MHz": 1.97, "highest_NQR_line_MHz": 0.576}, "O2": {"Vzz_1e21_V_per_m2": -1.41, "asymmetry": 0.37, "isotope": "17O", "quadrupole_coupling_size_MHz": 0.87, "highest_NQR_line_MHz": 0.254}}}, "structure": {"cell": {"a": 5.651, "c": 27.442}, "sites": [["Ba", "6c", 0, 0, 0.1329], ["La", "6c", 0, 0, 0.2939], ["Ni", "3a", 0, 0, 0], ["W", "6c", 0, 0, 0.4188], ["O", "18h", 0.1554, 0.8446, 0.6282], ["O", "18h", 0.1677, 0.8323, 0.2157]], "relaxed_in": "r²SCAN+U (U = 2.4 eV on Ni and 3 eV on W)", "starting_structure": "a calculated one from the Materials Project"}, "ground_state": {"method": "r²SCAN+U", "program": "our DFT code", "energy_above_hull_meV_per_atom": 20, "magnetic_order": "ferromagnetic", "kind_of_order_is_decided_in_this_method": false}, "notes_on_the_results": {"notes": ["The remaining notes are on the crystal's structure and ground state.", "The magnetic order is undecided, since the lowest states are too close to rank with confidence."]}, "run_times": {"this_property": ["Our DFT code, r²SCAN+U single point with electric field gradients (19 atoms, 196 k-points, spin-polarised): 22 s on 16 vCPUs (AMD EPYC)."]}}